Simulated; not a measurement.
{"material": "amorphous Ge₂₅Se₃₈Te₃₇", "nominal_atomic_percent": {"Ge": 25.0, "Se": 38.0, "Te": 37.0}, "how_its_cells_were_made": "A learned potential (a NEP) cooled 6 melts of about 100 atoms (starting temperature 1200 K) at 0.7 K/ps, under 0.3 GPa, and another, PET-MAD, annealed them. VASP, in r²SCAN+rVV10 without spin, then relaxed each glass's atoms and volume at 0 K. The melts were cooled under a load, which was chosen to bring six trial glasses near their measured densities. So fast a quench leaves more disorder than a real glass has, and the composition may really crystallise or unmix.", "cell": "Number 1 of 6. One cell's values scatter about the glass's.", "atoms_in_the_cell": {"Ge": 25, "Se": 38, "Te": 37}, "structure": {"method": "A learned potential's quench, last relaxed in r²SCAN+rVV10 by our DFT code.", "cubic_cell_side_angstrom": 14.924, "positions_angstrom": {"Ge": [[8.98, 9.41, 11.04], [5.27, 1.74, 9.56], [13.58, 9.38, 14.6], [3.77, 9.69, 0.79], [7.74, 10.42, 7.93], [3.53, 6.63, 2.88], [8.8, 4.66, 1.99], [14.54, 2.86, 13.73], [3.91, 4.16, 8.29], [6.92, 13.32, 5.8], [1.0, 9.27, 8.03], [12.76, 0.54, 4.8], [11.49, 3.02, 0.03], [14.44, 10.37, 6.38], [7.98, 3.77, 10.64], [10.36, 3.35, 5.07], [1.02, 8.62, 11.87], [3.12, 3.58, 0.68], [13.29, 9.56, 2.85], [8.22, 7.06, 9.19], [12.34, 14.75, 8.71], [2.7, 7.1, 6.75], [11.3, 3.33, 8.5], [3.78, 0.24, 14.45], [5.19, 13.23, 8.29]], "Se": [[8.16, 8.2, 7.12], [4.66, 6.35, 7.84], [8.02, 6.69, 1.0], [10.22, 7.4, 10.46], [13.28, 2.03, 8.7], [4.55, 13.05, 5.97], [5.16, 7.91, 4.08], [12.42, 8.86, 12.61], [7.31, 14.33, 7.91], [2.26, 7.96, 1.38], [2.91, 7.19, 11.97], [9.77, 2.22, 7.07], [6.83, 8.35, 10.67], [4.33, 2.48, 13.88], [2.98, 9.46, 6.68], [9.46, 11.13, 9.48], [7.65, 14.7, 4.02], [0.77, 6.94, 8.19], [7.37, 1.45, 10.58], [13.51, 7.68, 1.35], [14.09, 7.16, 11.92], [13.0, 11.2, 1.1], [1.1, 10.34, 10.19], [12.18, 4.9, 5.24], [14.44, 2.23, 5.14], [12.69, 4.34, 13.35], [4.77, 5.04, 1.59], [5.3, 2.47, 7.29], [4.38, 3.67, 10.6], [0.3, 9.63, 4.24], [13.65, 13.82, 3.26], [11.14, 4.72, 1.65], [7.61, 4.88, 8.55], [8.12, 11.26, 5.71], [11.08, 1.65, 3.52], [4.35, 0.39, 1.85], [10.43, 14.72, 10.06], [0.79, 10.1, 13.76]], "Te": [[5.89, 9.65, 2.35], [6.78, 5.14, 12.49], [10.54, 3.63, 10.96], [8.17, 4.63, 4.5], [14.17, 13.19, 9.75], [9.56, 12.78, 13.6], [13.37, 1.24, 0.44], [1.89, 5.74, 4.68], [11.76, 5.71, 7.61], [0.04, 4.3, 2.3], [1.83, 2.13, 2.4], [2.39, 11.85, 1.29], [11.98, 9.6, 6.74], [4.9, 9.67, 13.34], [12.96, 12.95, 12.3], [7.75, 2.42, 1.33], [9.23, 13.11, 2.82], [9.3, 1.85, 14.06], [3.55, 14.72, 9.68], [5.59, 10.91, 9.37], [0.89, 1.47, 11.9], [9.02, 6.4, 13.61], [11.12, 10.02, 4.18], [5.54, 13.76, 13.07], [0.52, 12.78, 6.85], [1.06, 4.95, 14.56], [1.32, 14.43, 13.76], [11.86, 0.54, 12.06], [1.38, 3.56, 8.2], [1.56, 1.37, 6.42], [1.03, 13.61, 4.28], [9.34, 9.99, 13.55], [4.69, 12.83, 2.51], [11.65, 13.77, 6.42], [3.69, 11.85, 12.27], [7.5, 12.92, 0.55], [1.49, 5.13, 11.45]]}}, "density": {"method": "The volume that VASP's r²SCAN+rVV10 gave after the learned potential's quench.", "known_error": "It was about 4% under the measured density in 32 chalcogenide glasses and films.", "g_per_cm3": 4.76}, "thermal_conductivity": {"method": "Calculated by the harmonic theory of Allen and Feldman, in r²SCAN+rVV10 without spin, by our plane-wave PAW DFT code. That relaxed the cell's atoms again at its volume, to 0.003 eV/Å, and found its force constants by perturbation theory, at 300 eV and Γ. They were interpolated to 4×4×4 wavevectors, with the long-ranged forces of the Born charges. A mode's diffusivity sums its couplings to the others by the heat flux, and we gave that sum's delta function a Gaussian's standard deviation of 0.33 meV, which is four spacings of the lower half of the modes. The modes have Bose–Einstein statistics, and the structure is frozen at every temperature. Anharmonicity, the long free paths of sound waves, any electrons' heat and a film's interfaces are left out.", "known_error": "It usually reads low, and it failed its check on changes. For about 35 chalcogenide glasses and films at room temperature, it gave a median of about 0.75 of the measured value, and 0.6 to 1.15 for eight in ten. Most bulk selenides read about 0.7, as did Ge₂Sb₂Te₅, the best-measured film, while one laboratory's films and two Te-rich glasses mostly read high. It followed the changes among bulk Ge–Ga–Se glasses, but among like tellurides it did worse than assuming none. Other temperatures are unchecked, and many such glasses soften or crystallise below 600 K.", "cautions": ["Some of these results are doubtful; see the notes after them."], "at_300_k_w_per_m_k": 0.122, "along_x_y_and_z_at_300_k_w_per_m_k": [0.0843, 0.132, 0.151], "by_temperature_w_per_m_k": {"100 K": 0.114, "150 K": 0.119, "200 K": 0.121, "250 K": 0.122, "300 K": 0.122, "400 K": 0.123, "500 K": 0.123, "600 K": 0.123}, "notes_on_the_results": {"cautions": ["In this cell, some interpolated modes away from Γ are imaginary, and are left out.", "In this cell, halving or doubling the Gaussian changes the value at 300 K by 16%.", "In this cell, halving or doubling the Gaussian changes the value at 100 K by 18%."]}}, "dielectric_response": {"method": "Perturbation theory in r²SCAN+rVV10 by our DFT code, on one shifted k-point, with the ions' part from the harmonic modes at Γ. One soft mode can dominate that part in a cell.", "known_error": "These weren't checked against measurements, and defect levels in a quenched cell's gap can inflate them. In 99 chalcogenide cells the electronic constant was a median 6% above that of a method in VASP, and the static one 9%. In this cell, the program warned that the k-points may be too few for this response.", "electronic_dielectric_constant": 9.41, "static_dielectric_constant": 15.0, "mean_born_charges_e": {"Ge": 2.23, "Se": -1.27, "Te": -0.2}}, "run_times": ["r²SCAN+rVV10 relaxation, perturbation theory with a field and Allen–Feldman sums in our DFT code (100 atoms): 2,846 s on 16 vCPUs (AMD EPYC)."]}